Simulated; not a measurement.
{"series": "A radical breaks one of a surface atom's bonds (the etchant: Br; the atom's end groups: F₂; the atom's bonds to the solid: 2; the atom that the radical attacks: the reacting one; the earlier steps: 1 × F₂; the kind of bond: one to the solid)", "what_changes": "the surface and its site", "about": "These values are gathered from the members' own records, and the series may have further members that aren't given here. A pair of members is compared in the methods that have both. The methods disagree on it if two put it in opposite orders, each by more than any stated margin, and it's otherwise too close to tell if one is within that margin. Signs are counted likewise. A percentage is null where the mean size is within the margin. Agreement between methods doesn't show that they're right.", "quantities": [{"quantity": "the largest rise on the whole way from the reactants to the products, any desorption included, in eV", "methods_and_checks": [{"for": ["Ge(100)-(2×1), with one F on each dimer atom; site 1; (*Ge)₂GeF₂; bond to *Ge (a back bond)", "Ge(110), with one F on each top Ge atom; site 1; (*Ge)(*GeF)GeF₂; bond to *GeF (a chain bond)", "Si(110), with one F on each top Si atom; site 1; (*Si)(*SiF)SiF₂; bond to *SiF (a chain bond)"], "about": "Plane-wave PAW DFT on slabs in the DFT code, with no zero-point terms. A learned potential proposed the structures, r²SCAN+rVV10 converged them, and any other method is a single point on those. For five abstractions of H from silanes and germane by H or Br atoms in the gas, whose measured activation energies are 0.03 to 0.22 eV, r²SCAN+rVV10 and HSE06-D3(BJ) gave no barrier, and CCSD(T) on r²SCAN+rVV10's paths was 67% too low, so all missed our mark. The highest step of one atom's removal didn't predict the measured activation energies of eight whole etches of Si and SiO₂, and missed our mark. Three of those, all by halogens or their atoms, had a stage for which no path to a stable product was found, and the other five were off by 0.8 eV on average (about 80%). RPBE has no dispersion term, so can put a state that dispersion binds, as it does a large adsorbed molecule, far too high. The methods' agreement is therefore also counted without it."}, {"for": ["Ge(111), with one F on each top Ge atom; site 1; (*Ge)₂GeF₂; bond to *Ge (a back bond)", "Si(100)-(2×1), with one F on each dimer atom; site 1; (*Si)₂SiF₂; bond to *Si (a back bond)", "Si(111), with one F on each top Si atom; site 1; (*Si)₂SiF₂; bond to *Si (a back bond)"], "about": "Plane-wave PAW DFT on slabs in the DFT code, with no zero-point terms. A learned potential proposed the structures, r²SCAN+rVV10 converged them, and any other method is a single point on those. For five abstractions of H from silanes and germane by H or Br atoms in the gas, whose measured activation energies are 0.03 to 0.22 eV, r²SCAN+rVV10 and HSE06-D3(BJ) gave no barrier, and CCSD(T) on r²SCAN+rVV10's paths was 67% too low, so all missed our mark. The highest step of one atom's removal didn't predict the measured activation energies of eight whole etches of Si and SiO₂, and missed our mark. Three of those, all by halogens or their atoms, had a stage for which no path to a stable product was found, and the other five were off by 0.8 eV on average (about 80%). RPBE has no dispersion term, so can put a state that dispersion binds, as it does a large adsorbed molecule, far too high. The methods' agreement is therefore also counted without it. A value “on a cluster” is a hybrid's on the slab, corrected to the named method on a cluster that is cut from it, and so isn't independent of that hybrid's."}], "members": [{"member": "Ge(100)-(2×1), with one F on each dimer atom; site 1; (*Ge)₂GeF₂; bond to *Ge (a back bond)", "note": "No saddle was found. Its own record lists a doubt. Its path was found by leading the etchant in along one line, and a free one may react elsewhere first.", "r²SCAN+rVV10": 0.0}, {"member": "Ge(110), with one F on each top Ge atom; site 1; (*Ge)(*GeF)GeF₂; bond to *GeF (a chain bond)", "note": "No saddle was found. Its own record lists a doubt. Earlier steps pressed their atoms into a tight place, and the value includes the relief of any strain there.", "r²SCAN+rVV10": 0.0}, {"member": "Ge(111), with one F on each top Ge atom; site 1; (*Ge)₂GeF₂; bond to *Ge (a back bond)", "note": "No saddle was found. Its own record lists a doubt. In the surface before the step F74 lies 1.8 Å under Ge46, where it may not get directly from the gas. Its path was found by leading the etchant in along one line, and a free one may react elsewhere first.", "r²SCAN+rVV10": 0.0}, {"member": "Si(100)-(2×1), with one F on each dimer atom; site 1; (*Si)₂SiF₂; bond to *Si (a back bond)", "note": "No saddle was found. Its own record lists a doubt. Its path was found by leading the etchant in along one line, and a free one may react elsewhere first.", "r²SCAN+rVV10": 0.0}, {"member": "Si(110), with one F on each top Si atom; site 1; (*Si)(*SiF)SiF₂; bond to *SiF (a chain bond)", "note": "No path was found. A search for the etchant's first reaction there has a record of its own. Earlier steps pressed their atoms into a tight place, and the value includes the relief of any strain there."}, {"member": "Si(111), with one F on each top Si atom; site 1; (*Si)₂SiF₂; bond to *Si (a back bond)", "note": "A path with no barrier was found. The rise from the adsorbed complex is unknown. In the surface before the step F74 lies 1.7 Å under Si46, where it may not get directly from the gas. Its path was found by leading the etchant in along one line, and a free one may react elsewhere first."}]}, {"quantity": "the reaction energy, in eV", "methods_and_checks": [{"for": ["Ge(100)-(2×1), with one F on each dimer atom; site 1; (*Ge)₂GeF₂; bond to *Ge (a back bond)", "Ge(110), with one F on each top Ge atom; site 1; (*Ge)(*GeF)GeF₂; bond to *GeF (a chain bond)", "Si(110), with one F on each top Si atom; site 1; (*Si)(*SiF)SiF₂; bond to *SiF (a chain bond)"], "about": "Plane-wave PAW DFT on slabs in the DFT code, with no zero-point terms. A learned potential proposed the structures, r²SCAN+rVV10 converged them, and any other method is a single point on those. For five abstractions of H from silanes and germane by H or Br atoms in the gas, whose measured activation energies are 0.03 to 0.22 eV, r²SCAN+rVV10 and HSE06-D3(BJ) gave no barrier, and CCSD(T) on r²SCAN+rVV10's paths was 67% too low, so all missed our mark. The highest step of one atom's removal didn't predict the measured activation energies of eight whole etches of Si and SiO₂, and missed our mark. Three of those, all by halogens or their atoms, had a stage for which no path to a stable product was found, and the other five were off by 0.8 eV on average (about 80%). RPBE has no dispersion term, so can put a state that dispersion binds, as it does a large adsorbed molecule, far too high. The methods' agreement is therefore also counted without it."}, {"for": ["Ge(111), with one F on each top Ge atom; site 1; (*Ge)₂GeF₂; bond to *Ge (a back bond)", "Si(100)-(2×1), with one F on each dimer atom; site 1; (*Si)₂SiF₂; bond to *Si (a back bond)", "Si(111), with one F on each top Si atom; site 1; (*Si)₂SiF₂; bond to *Si (a back bond)"], "about": "Plane-wave PAW DFT on slabs in the DFT code, with no zero-point terms. A learned potential proposed the structures, r²SCAN+rVV10 converged them, and any other method is a single point on those. For five abstractions of H from silanes and germane by H or Br atoms in the gas, whose measured activation energies are 0.03 to 0.22 eV, r²SCAN+rVV10 and HSE06-D3(BJ) gave no barrier, and CCSD(T) on r²SCAN+rVV10's paths was 67% too low, so all missed our mark. The highest step of one atom's removal didn't predict the measured activation energies of eight whole etches of Si and SiO₂, and missed our mark. Three of those, all by halogens or their atoms, had a stage for which no path to a stable product was found, and the other five were off by 0.8 eV on average (about 80%). RPBE has no dispersion term, so can put a state that dispersion binds, as it does a large adsorbed molecule, far too high. The methods' agreement is therefore also counted without it. A value “on a cluster” is a hybrid's on the slab, corrected to the named method on a cluster that is cut from it, and so isn't independent of that hybrid's."}], "members": [{"member": "Ge(100)-(2×1), with one F on each dimer atom; site 1; (*Ge)₂GeF₂; bond to *Ge (a back bond)", "note": "Its own record lists a doubt. It's to the lowest product found. The path's own is -1.33 eV in r²SCAN+rVV10.", "HSE06-D3(BJ)": -1.2, "rev-vdW-DF2": -1.6, "RPBE": -1.15}, {"member": "Ge(110), with one F on each top Ge atom; site 1; (*Ge)(*GeF)GeF₂; bond to *GeF (a chain bond)", "note": "Its own record lists a doubt. Earlier steps pressed their atoms into a tight place, and the value includes the relief of any strain there.", "r²SCAN+rVV10": -1.53, "HSE06-D3(BJ)": -1.38, "rev-vdW-DF2": -1.52, "RPBE": -0.85}, {"member": "Ge(111), with one F on each top Ge atom; site 1; (*Ge)₂GeF₂; bond to *Ge (a back bond)", "note": "Its own record lists a doubt. In the surface before the step F74 lies 1.8 Å under Ge46, where it may not get directly from the gas.", "r²SCAN+rVV10": -1.59, "HSE06-D3(BJ)": -1.47, "rev-vdW-DF2": -1.62, "RPBE": -1.29, "ωB97M-V on a cluster": -1.38}, {"member": "Si(100)-(2×1), with one F on each dimer atom; site 1; (*Si)₂SiF₂; bond to *Si (a back bond)", "note": "Its own record lists a doubt. It's to the lowest product found. The path's own is -1.49 eV in r²SCAN+rVV10.", "r²SCAN+rVV10": -1.54, "CCSD(T) on a cluster": -1.33, "HSE06-D3(BJ)": -1.46, "rev-vdW-DF2": -1.45, "RPBE": -0.98, "ωB97M-V on a cluster": -1.35}, {"member": "Si(110), with one F on each top Si atom; site 1; (*Si)(*SiF)SiF₂; bond to *SiF (a chain bond)", "note": "Its own record lists a doubt. A search for the etchant's first reaction there has a record of its own. Earlier steps pressed their atoms into a tight place, and the value includes the relief of any strain there.", "r²SCAN+rVV10": -1.23, "HSE06-D3(BJ)": -1.14, "rev-vdW-DF2": -1.11, "RPBE": -0.43}, {"member": "Si(111), with one F on each top Si atom; site 1; (*Si)₂SiF₂; bond to *Si (a back bond)", "note": "Its own record lists a doubt. In the surface before the step F74 lies 1.7 Å under Si46, where it may not get directly from the gas.", "r²SCAN+rVV10": -1.75, "CCSD(T) on a cluster": -1.53, "HSE06-D3(BJ)": -1.64, "rev-vdW-DF2": -1.64, "RPBE": -1.29, "ωB97M-V on a cluster": -1.52}]}]}